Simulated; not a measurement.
{"molecule": "AlMe2(NMe3)", "what": "The cross section and rate for the ionisation of dimethyl(trimethylamine)aluminium by electrons, with its polarisability, in the gas", "formula": "C5H15AlN", "ligands": {"Me": "methyl", "NMe3": "trimethylamine"}, "about": "Each species is calculated as one molecule in vacuum, in its lowest form found. Molecules are chosen to fill series, and some have never been made.", "series": ["The ions of MMe2(NMe3), in the gas", "The ions of Al(NMe3)X2, in the gas", "The ions of AlMe2L (L neutral), in the gas", "The ions of AlMeₙ(NMe3), in the gas"], "method": {"structure": "The lowest form found of the neutral, a doublet, from starts that the learned potential OrbMol-v2 proposed. It was relaxed in ωB97X-D3(BJ), in PySCF.", "cross_section": "The binary-encounter-Bethe (BEB) model of Kim and Rudd (Phys. Rev. A 50, 3954), a formula with no fitted constant, on the binding and kinetic energies of Hartree–Fock orbitals from PySCF 2.15.1. Those are in def2-TZVP. The level with the largest share (97%) of the orbital that ωB97X-D3(BJ)'s ion lacks is moved to ωB97M-V's vertical ionisation energy, as is any that lies above that, and the others keep Hartree–Fock's energies, which are often too deep. The rates depend strongly on those levels, so they're rougher than the peak. It's the total over all the ions that a collision gives, but leaves out excitation followed by autoionisation. Orbitals of like energies are listed together. Atoms beyond Ne have that basis uncontracted, and SBKJC core potentials, after Huo and Kim (Chem. Phys. Lett. 319, 576). Ionisation from those cores is left out.", "on_G₀W₀'s_levels": "The same sum, on ωB97X-D3(BJ)'s orbitals in that basis, with their binding energies from PySCF's G₀W₀ (density-fitted, by analytic continuation), and with no level moved. Each estimates a band of the photoelectron spectrum, without spin–orbit coupling, though beyond about 20 eV a real band often breaks up into satellites. Levels that DFT puts deeper than 40 eV only keep DFT's energies, and are marked so. A level's make-up is Löwdin's, in the free atoms' orbitals. Each spin has levels of its own, which only roughly stand for the ion's multiplets.", "dipole_and_polarisability": "ωB97M-V without its VV10 term, in PySCF, with all electrons in x2c-TZVPPall and diffuse functions. The polarisability is the electronic part alone, from the dipole in small static fields."}, "checks_against_measurements": ["On 13 measured peak cross sections of main-group molecules (etchants, CO2 and halides of Si, Ga, Ge and Sn), BEB on Hartree–Fock's levels is off by a mean of 1.54 Å² (20.6%), and it misses the limits that were set beforehand (20% in values, 50% in their differences, and 85% of those with the right sign). Its mean signed error is -9.8%, and its largest is 3.71 Å². Its differences between related molecules are 38% off, and 10 of the 11 that are clearly not zero have the right sign. On those 13, BEB on G₀W₀'s levels is off by 22.7%, and misses the limits too. On 7 more (alcohols, oxides of nitrogen and C2H2), which are too few to judge, the two are off by 12.5% and 20.6%, or 16.1% and 19.5% with a rough value for SiMe4.", "The rates, and the cross sections away from the peak, aren't checked.", "On 240 measured photoelectron bands up to 20 eV, of 50 small closed-shell molecules with no metal (matched in order), G₀W₀ is off by a mean of 0.24 eV (1.6%) and at most 1.0 eV, which passes the limit of 3% that was set beforehand. On 58 measured first bands of closed shells, many with heavy atoms, G₀W₀ is off by a mean of 0.15 eV (1.3%) and at most 0.5 eV, which passes the limit of 3% that was set beforehand. Radicals' aren't checked.", "On 16 measured polarisabilities (of hydrides, halides, three metallocenes and OsO4), ωB97M-V is off by a mean of 0.31 Å³ (3.6%), which passes the limit of 6% that was set beforehand, as do its trends. It had no case like this one, so this counts as unchecked."], "vertical_ionisation_energy_eV": {"ωB97M-V": 5.45, "PBE0-D3(BJ)": 5.68, "r²SCAN-D4": 5.74, "B2GP-PLYP-D3(BJ)": 5.58, "CCSD(T)": 5.64}, "Hartree–Fock_orbitals_[binding_eV,kinetic_eV,electrons]": [[6.3, 13.4, 1, "moved to the ionisation energy"], [9.7, 27.1, 1], [10.0, 27.4, 1], [11.1, 31.3, 1], [11.5, 33.5, 1], [13.2, 30.2, 1], [13.6, 25.9, 6], [13.9, 24.3, 3], [14.8, 34.7, 4], [15.1, 29.3, 2], [16.0, 27.7, 4], [18.2, 31.1, 4], [19.1, 27.1, 2], [23.2, 38.3, 2], [24.0, 31.6, 4], [26.9, 36.8, 4], [34.9, 46.4, 2], [305.6, 435.9, 10], [425.2, 601.9, 2]], "BEB_cross_section_Å²": {"8 eV": 1.18, "10 eV": 1.9, "12 eV": 2.76, "15 eV": 4.44, "20 eV": 8.63, "30 eV": 14.7, "50 eV": 19.4, "70 eV": 20.2, "100 eV": 19.3, "200 eV": 15.0, "500 eV": 8.61, "1000 eV": 5.18}, "its_peak": {"eV": 68, "Å²": 20.2}, "BEB_rate_coefficient_for_Maxwellian_electrons_m³_per_s": {"kT = 2 eV": {"value": 2.6e-15, "with_the_methods'_highest_and_lowest_ionisation_energies": [2.2e-15, 2.6e-15]}, "kT = 3 eV": {"value": 1e-14, "with_the_methods'_highest_and_lowest_ionisation_energies": [8.9e-15, 1e-14]}, "kT = 5 eV": {"value": 4e-14, "with_the_methods'_highest_and_lowest_ionisation_energies": [3.7e-14, 4e-14]}, "kT = 10 eV": {"value": 1.6e-13, "with_the_methods'_highest_and_lowest_ionisation_energies": [1.6e-13, 1.6e-13]}}, "on_G₀W₀'s_levels": {"G₀W₀_levels_[binding_eV,kinetic_eV,electrons,make-up]": [[5.9, 14.3, 1, "58% Al 3p, 22% Al 3s"], [9.1, 27.7, 1, "76% C 2p"], [9.3, 28.0, 1, "76% C 2p"], [10.3, 34.1, 1, "46% C 2p, 28% N 2p"], [10.5, 35.7, 1, "41% C 2p, 33% N 2p"], [12.3, 28.3, 1, "38% C 2p, 23% N 2p"], [12.7, 26.6, 4, "55% C 2p, 35% H 1s"], [13.0, 25.5, 3, "57% C 2p, 37% H 1s"], [13.2, 24.6, 2, "59% C 2p, 36% H 1s"], [13.9, 34.9, 4, "51% C 2p, 30% H 1s"], [14.2, 29.9, 2, "58% C 2p, 40% H 1s"], [15.1, 28.3, 4, "60% C 2p, 34% H 1s"], [16.9, 32.1, 4, "49% C 2p, 23% H 1s"], [17.5, 27.0, 2, "46% C 2p, 27% N 2p"], [20.9, 39.2, 2, "36% H 1s, 24% C 2s"], [21.1, 32.3, 4, "50% C 2s, 40% H 1s"], [23.9, 37.9, 4, "46% C 2s, 30% H 1s"], [29.8, 47.1, 2, "44% N 2s, 24% C 2s"], [279.7, 435.5, 10, "99% C 1s", "DFT's"], [394.0, 601.4, 2, "100% N 1s", "DFT's"]], "BEB_cross_section_Å²": {"8 eV": 0.786, "10 eV": 1.54, "12 eV": 2.53, "15 eV": 4.82, "20 eV": 9.67, "30 eV": 16.5, "50 eV": 21.5, "70 eV": 22.2, "100 eV": 21.1, "200 eV": 16.3, "500 eV": 9.32, "1000 eV": 5.6}, "its_peak": {"eV": 67, "Å²": 22.2}, "BEB_rate_coefficient_for_Maxwellian_electrons_m³_per_s": {"kT = 2 eV": 2e-15, "kT = 3 eV": 9.2e-15, "kT = 5 eV": 4.1e-14, "kT = 10 eV": 1.8e-13}, "agreement": "Its first level, at 5.91 eV, is 8% above ωB97M-V's vertical ionisation energy. Its peak is 10% above that on Hartree–Fock's levels, and its rate at kT = 3 eV is 9% below theirs."}, "in_ωB97M-V": {"dipole_moment_D": 5.0, "mean_polarisability_Å³": 18.2}, "atoms_in_ωB97X-D3(BJ)_Å": "Al 0.000 0.000 0.000; C 0.563 1.392 1.301; H 0.202 2.409 1.073; H 1.660 1.448 1.435; H 0.148 1.130 2.291; C 0.654 -1.828 0.429; H 0.620 -2.542 -0.412; H 0.022 -2.261 1.224; H 1.687 -1.821 0.822; C 2.580 0.241 -1.389; N 1.156 0.482 -1.683; C 0.726 -0.361 -2.814; C 0.940 1.904 -2.006; H 2.877 0.834 -0.514; H 3.210 0.523 -2.251; H 2.729 -0.822 -1.161; H -0.341 -0.184 -3.009; H 0.862 -1.418 -2.552; H 1.314 -0.128 -3.719; H 1.490 2.184 -2.921; H 1.284 2.523 -1.168; H -0.135 2.081 -2.153", "run_times": ["ωB97X-D3(BJ) relaxations of a neutral species, with its vibrations, and its single points in four functionals and with spin–orbit coupling, and its ions at that structure, its Hartree–Fock orbitals and its dipole in small fields, in PySCF (22 atoms): 755 s on 8 vCPUs (AMD EPYC).", "ωB97X-D3(BJ) single points of a neutral and its cation, with the neutral's Hartree–Fock orbitals and G0W0 levels, in PySCF (22 atoms): 224 s on 8 vCPUs (AMD EPYC)."]}